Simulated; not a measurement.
{"formula": "BaB2S4", "space_group": "P2_1/c", "property": "lattice thermal conductivity", "of": {"temperature_K": 300}, "method": {"name": "the phonons' Boltzmann equation with three-phonon, four-phonon and isotope scattering, and wave-like tunnelling between branches, on forces from r²SCAN", "program": "The DFT code, phono3py 4.13 and FourPhonon 1.3, with our own scripts for the force constants", "known_error": "In our test of r²SCAN near 300 K on 44 crystals that are bonded in three dimensions, it lay typically 13% above single crystals' measured values and 50% above polycrystals', and one in ten was off by a factor of 2."}, "notes": ["The crystal is taken as perfectly ordered, and any mixing of its elements on one kind of site, as in a solid solution, would usually lower the conductivity, and greatly if their masses differ widely.", "The conductivity is a mean over directions, for the perfect lattice as it is at 0 K, whether or not that survives to this temperature.", "The force constants were fitted to the forces in 70 randomly displaced supercells, with Born charges found by perturbation theory with r²SCAN.", "The strongest bonds set the cubic forces' share, which says little of a loosely held atom.", "The carriers' medians are weighted by the heat that each mode carries, and that of the free path needn't be the product of the other two. These medians follow whichever modes still carry the heat, so more scattering can raise them.", "The carriers' speed along a direction is only its part that way, and the figures that name no direction are of the mean.", "Branches are counted from the lowest at each wavevector.", "The phonons' mesh has 189 wavevectors, and a listed mode's share of the heat is that of all its equivalent wavevectors together. The modes nearest Γ also stand for the longer waves that the mesh misses, so their shares, and those of the lowest frequencies, depend on the mesh.", "Tunnelling between branches is in the conductivity, and is left out of the shares of the heat and of the medians.", "An element's sites are numbered in the order in which the structure lists them.", "Wavevectors q are in the reciprocal axes of the conventional cell.", "The remaining notes are on the crystal's structure and ground state.", "The gap in r²SCAN is typically 20 to 30% too narrow, by our tests."], "caution": "The crystal's structure or ground state is in some doubt; see the notes after the results.", "structure": {"cell": {"a": 6.811, "b": 14.491, "c": 6.16, "beta": 110.57}, "sites": [["Ba", "4e", 0.1889, 0.1027, 0.316], ["B", "4e", 0.2748, 0.7296, 0.8087], ["B", "4e", 0.4625, 0.5848, 0.5594], ["S", "4e", 0.0987, 0.7354, 0.9959], ["S", "4e", 0.2813, 0.0093, 0.8503], ["S", "4e", 0.3611, 0.603, 0.8096], ["S", "4e", 0.4782, 0.1951, 0.0686]], "relaxed_in": "r²SCAN", "starting_structure": "a guess, made by putting other elements into another crystal's structure, and relaxing or resizing it with learned potentials"}, "values": {"conductivity_W_per_m_K": 2.2, "conductivity_by_axis_W_per_m_K": {"a": 1.7, "b": 2.3, "c": 3.1}, "principal_conductivities_W_per_m_K": [1.3, 2.3, 3.1], "isotopically_pure_conductivity_W_per_m_K": 2.3, "conductivity_in_100_nm_grains_W_per_m_K": 1.6, "conductivity_by_axis_within_one_100_nm_grain_W_per_m_K": {"a": 1.1, "b": 1.8, "c": 2.2}, "frequency_below_which_heat_is_carried_in_100_nm_grains_cm-1": {"50%": 56, "90%": 307}, "percent_of_heat_by_the_lowest_three_branches_in_100_nm_grains": 42, "lattice_thermal_diffusivity_mm2_per_s": 1.4, "isochoric_heat_capacity_MJ_per_m3_K": 1.58, "heat_carriers": {"median_free_path_nm": 27, "median_speed_km_per_s": 2.2, "median_lifetime_ps": 12, "percent_of_heat_capacity_that_carries_half_the_heat": 0.75}, "heat_carriers_along_the_best_direction": {"median_speed_km_per_s": 1.8, "median_lifetime_ps": 13, "percent_of_heat_capacity_that_carries_half_the_heat": 0.49}, "heat_carriers_along_the_worst_direction": {"median_speed_km_per_s": 1.5, "median_lifetime_ps": 16, "percent_of_heat_capacity_that_carries_half_the_heat": 0.26}, "frequency_below_which_heat_is_carried_cm-1": {"50%": 41, "90%": 285}, "percent_of_heat_by_frequency_cm-1": {"0 to 50": 58, "50 to 100": 16, "100 to 150": 5, "150 to 200": 5, "200 to 250": 4, "250 to 300": 4, "300 to 350": 6, "over 350": 2}, "percent_of_heat_by_branch": {"1": 17, "2": 22, "3": 17, "4": 4, "5": 5, "6": 3, "7 to 84": 32}, "modes_that_carry_the_most_heat": [{"branch": 3, "at": "q = (0, 0, 1/9)", "equivalent_wavevectors": 2, "frequency_cm-1": 33, "speed_km_per_s": 4.9, "lifetime_ps": 35, "percent_of_heat": 5.1}, {"branch": 2, "at": "q = (0, 0, 1/9)", "equivalent_wavevectors": 2, "frequency_cm-1": 20, "speed_km_per_s": 3.2, "lifetime_ps": 66, "percent_of_heat": 4.1}, {"branch": 3, "at": "q = (1/7, 0, 0)", "equivalent_wavevectors": 2, "frequency_cm-1": 32, "speed_km_per_s": 4.2, "lifetime_ps": 26, "percent_of_heat": 3.2}, {"branch": 3, "at": "q = (1/7, 0, −1/9)", "equivalent_wavevectors": 2, "frequency_cm-1": 40, "speed_km_per_s": 4.7, "lifetime_ps": 20, "percent_of_heat": 3.1}, {"branch": 2, "at": "q = (0, 1/3, 0)", "equivalent_wavevectors": 2, "frequency_cm-1": 26, "speed_km_per_s": 3.2, "lifetime_ps": 33, "percent_of_heat": 2.9}, {"branch": 1, "at": "q = (0, 0, 1/9)", "equivalent_wavevectors": 2, "frequency_cm-1": 14, "speed_km_per_s": 2.4, "lifetime_ps": 73, "percent_of_heat": 2.4}, {"branch": 2, "at": "q = (1/7, 1/3, 0)", "equivalent_wavevectors": 4, "frequency_cm-1": 31, "speed_km_per_s": 2.8, "lifetime_ps": 24, "percent_of_heat": 2.4}, {"branch": 2, "at": "q = (1/7, 0, −1/9)", "equivalent_wavevectors": 2, "frequency_cm-1": 28, "speed_km_per_s": 3.3, "lifetime_ps": 30, "percent_of_heat": 2.3}], "heat_capacity_weighted_anharmonic_linewidth_percent_of_frequency": 1.6, "cubic_forces_at_classical_thermal_displacements_percent_of_harmonic": 15, "four_phonon_percent_of_heat_carrying_phonons_scattering": 7, "tunnelling_percent_of_conductivity": 10}, "ground_state": {"method": "r²SCAN", "program": "dft", "energy_above_hull_meV_per_atom": 12, "magnetic_order": "none"}, "notes_on_the_results": {"notes": ["The direction of the lowest principal value lies 8° from the normal to b and c.", "The conductivity would be 7% higher without four-phonon scattering, and unchanged in the relaxation-time approximation.", "Our own correction for the longest sound waves, which phono3py's mesh samples poorly, gives 15% of the conductivity.", "The grains' walls are taken to scatter every phonon. The conductivity in grains includes 0.23 W/(m K) of tunnelling, which was calculated again with the walls' scattering added to the modes' widths. The values by axis within one grain include tunnelling.", "Tunnelling isn't calculated again for the mean values without four-phonon scattering and with one isotope of each element, but is held at 0.23 W/(m K).", "By the fitted force constants, the lowest optical mode at Γ is 47 cm⁻¹, with 56% of its kinetic energy on Ba and 39% on S (12% on S1 and 12% on S3); and the lowest mode of the waves that double the cell, at q = (0, 1/2, 0), is 27 cm⁻¹, with 51% of its kinetic energy on Ba and 42% on S (11% on S3 and 11% on S4). Under 40 cm⁻¹ the fit can be off by tens of cm⁻¹, and can hide a weak instability. A mode can be low because its atoms are heavy, so these shares needn't show which atom is held most loosely.", "A separate calculation of its harmonic spectrum, by frozen waves, found no imaginary mode at its own wavevectors.", "The remaining notes are on the crystal's structure and ground state.", "The crystal lies 12 meV per atom above another structure of this formula, a measured one (COD 1510637) in space group Cc."]}, "run_times": {"this_property": ["Drawing of randomly displaced supercells: 2 s on 4 vCPUs (AMD EPYC).", "r²SCAN single point, 74 runs: from 8 s (84 atoms, 4 k-points) to 37 s (140 atoms, 6 k-points) on 16 vCPUs (AMD EPYC), summing to 21 min.", "r²SCAN DFPT permittivity and Born charges with their ground state (28 atoms, 24 k-points, further k-points of its own for the field's response): 42 s on 16 vCPUs (AMD EPYC).", "phono3py and FourPhonon, phonon Boltzmann transport with three-phonon scattering and randomly sampled four-phonon processes, after a fit of force constants to given forces (28 atoms, 189 three-phonon q-points): 9.5 min on 16 vCPUs (AMD EPYC).", "Together these used 8.3 vCPU-hours."]}}